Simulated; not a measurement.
{"formula": "Bi2O2(C4O4)", "space_group": "C2/m", "property": "Bader charges", "method": {"name": "r²SCAN+rVV10, with Bader's analysis of the density", "program": "our DFT code", "known_error": "In our tests on over 100 crystals, our DFT code's and VASP's mean charges of an element differed by 0.01 e in the median, and by about 0.3 e at most, in perchlorates, where our DFT code's match a calculation with all the electrons."}, "notes": ["A Bader charge is not an oxidation state: in a salt it's usually smaller, and in an alloy it also counts how the atoms share the space.", "Our own script averages the atoms' charges, and gives any maximum of the density on a bond between two like atoms of a non-metal or metalloid to those atoms.", "The values leave out spin–orbit coupling.", "The remaining notes are on the crystal's structure and ground state.", "Without spin–orbit coupling, a wide gap in r²SCAN+rVV10 of an oxide of Bi is typically within about 10% of the measured edge of absorption."], "structure": {"cell": {"a": 9.633, "b": 7.889, "c": 4.295, "beta": 95.43}, "sites": [["Bi", "4i", 0.1463, 0, 0.2928], ["C", "8j", 0.0569, 0.4071, 0.1263], ["O", "4i", 0.0743, 0, 0.766], ["O", "8j", 0.1317, 0.305, 0.2895]], "relaxed_in": "r²SCAN+rVV10", "starting_structure": "a calculated one from the Open Quantum Materials Database"}, "values": {"mean_charges_e": {"Bi": 1.99, "C": 0.87, "O": -1.25}, "mean_basin_volumes_Å3": {"Bi": 19.8, "C": 7.5, "O": 15.4}}, "ground_state": {"method": "r²SCAN+rVV10", "program": "our DFT code", "energy_above_hull_meV_per_atom": 274, "magnetic_order": "none"}, "run_times": {"this_property": ["Our DFT code, r²SCAN+rVV10 single point with Bader charges (12 atoms, 252 k-points): 9 s on 16 vCPUs (AMD EPYC)."]}}